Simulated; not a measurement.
{"formula": "Sr4HfO6", "space_group": "R-3c", "property": "large polarons", "method": {"name": "r²SCAN, by Fröhlich's model and Feynman's solution of it, from the band masses, the Born charges and the vibrations at Γ", "program": "dft", "known_error": "In our tests on six simple semiconductors and halides, the electrons' coupling lay within 20% of the value that follows from measurements in five (listed by Devreese, arXiv:cond-mat/0004497) and was half of it in CuCl (whose measured phonon we took from memory), and holes, edges of d or f bands and compounds of Pb, Bi or Po weren't tested."}, "notes": ["Spin–orbit coupling is left out. Where an edge is made of the levels of Hf, other than s levels, it can change that carrier's mass severalfold, and the other values change with the mass.", "Masses are in electron masses, at the polar phonons' energy from each band edge, and α is the Fröhlich coupling. The model leaves out short-range forces, which can trap a carrier whatever its α.", "Here k is in the reciprocal vectors of the cell that is given.", "The remaining notes are on the crystal's structure and ground state.", "The gap in r²SCAN is typically 20 to 30% too narrow, by our tests."], "values": {"electron_frohlich_coupling": 5.62, "electron_polaron_binding_meV": null, "electron_polaron_mass_m_e": null, "hole_frohlich_coupling": null, "hole_polaron_binding_meV": null, "hole_polaron_mass_m_e": null, "mean_longitudinal_polar_phonon_meV": 60}, "structure": {"cell": {"a": 9.924, "c": 12.12}, "sites": [["Sr", "6a", 0, 0, 0.25], ["Sr", "18e", 0.3572, 0, 0.25], ["Hf", "6b", 0, 0, 0], ["O", "36f", 0.0271, 0.1838, 0.3984]], "relaxed_in": "r²SCAN", "starting_structure": "a calculated one from the Alexandria database"}, "ground_state": {"method": "r²SCAN", "program": "dft", "energy_above_hull_meV_per_atom": 66, "magnetic_order": "none"}, "notes_on_the_results": {"notes": ["ε∞ is 3.69 and ε₀ is 18.6, and 1/ε∞ − 1/ε₀, as a mean over directions, is 0.218. The longitudinal polar modes that screen most lie between 49 and 70 meV.", "Electrons, at the zone-boundary point k = (0.5, 0.5, 0): the conductivity mass is 1.9, and α uses ⟨√m⟩² = 2.8. Summed over the polar modes, α is 5.62, and with a mean phonon of 59 meV the length √(ħ/2mω) is 4.8 Å. The polaron is bound by 370 meV, and its mass is 27. With the band's anisotropy, the coupling adds to the polaron's mass, to first order, as α = 8.61 would in a round band. By direction and band, the masses run from about 0.71 to 36 or more, so one mass stands for them only roughly. The polaron's binding and mass count as no value, since so strongly coupled a carrier may well trap itself and hop, which a large polaron's model doesn't describe. Another valley at Γ, 0.08 eV further from the gap, is left out.", "Holes, at Γ: the conductivity mass is 5.7, and α uses ⟨√m⟩² = 4.0, over 2 bands. Summed over the polar modes, α is 6.67, and with a mean phonon of 60 meV the length √(ħ/2mω) is 4.0 Å. The polaron is bound by 458 meV, and its mass is 81. With the band's anisotropy, the coupling adds to the polaron's mass, to first order, as α = 7.66 would in a round band. The bands' mixing, which is left out, would make the polaron heavier. By direction and band, the masses run from about 0.62 to 19 or more, so one mass stands for them only roughly. The polaron's binding and mass are unsure, since so strongly coupled a carrier may well trap itself and hop, which a large polaron's model doesn't describe. Many carriers would lie further from the edge than the band was followed, so the conductivity mass and the polaron's mass are rough. None of these numbers for the holes counts as a value, since in r²SCAN another valley at a point near k = (0, 0, 1.3), or a flat stretch of the band, lies within 0.05 eV of their edge, and the model leaves that out.", "Each band within 0.12 eV of an edge is calculated out to 0.4 Å⁻¹ from it, and interpolated smoothly between the calculated directions. The conductivity mass is from the carriers' mean squared speed in those bands, by Boltzmann's weights. Their kT is set to two fifths of the phonons' energy, so that a parabolic band's current would be carried at that energy.", "For the coupling and the range of masses, a band is taken as a parabola in each direction, which understates α and the polaron's mass where it flattens further out. Where it doesn't reach the phonons' energy, the parabola is fitted where it comes nearest to that, and is rough. In the coupling, a split-off band counts by its Boltzmann factor at 300 K, or is left out if it's over 0.04 eV away and flat in some direction. A polaron's mass is the conductivity mass times the factor that Feynman's whole solution gives for the ellipsoid that best fits its band."]}, "run_times": {"this_property": ["r²SCAN DFPT Γ-point phonons, permittivity and Born charges with their ground state (22 atoms, 32 k-points, further k-points of its own for the field's response): 33 s on 16 vCPUs (AMD EPYC).", "r²SCAN single point with band energies, 4 runs (22 atoms, 32 k-points): from 11 s (bands at 44 k-points) to 15 s (bands at 105 k-points) on 16 vCPUs (AMD EPYC), summing to 53 s.", "r²SCAN single point with band energies, 3 runs (22 atoms, 32 k-points): from 10 s (bands at 3 k-points) to 14 s (bands at 12 k-points) on 4 vCPUs (AMD EPYC), summing to 35 s.", "Together these used 25 vCPU-minutes."]}}